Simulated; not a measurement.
{"formula": "CdC10N2H8Br2", "space_group": "Cmmm", "property": "relaxed structure and formation energy", "method": {"name": "r²SCAN+rVV10", "program": "dft", "known_error": "On molecular and organic crystals with hydrogen in our tests, none with a Hubbard U, it put 14 formation energies 0.1 eV per atom below their measured enthalpies, and made volumes 5% too small, on average. Its competing phases and elements may have used any of our builds. Put on one zero, their energies agreed within 0.13 meV per atom in nine of ten, but about one magnetic run in fifty ended in another state."}, "notes": ["The hull is built from a list of measured and predicted phases of these elements, in the same method. Most of those were relaxed by a learned potential and then loosely by DFT, which in a few left the potential's cell as it was.", "The formation energy leaves out zero-point energy, which matters with so much hydrogen.", "An organic compound can lie far above the hull and still keep, since its bonds change only over high barriers.", "A label such as H1 counts that element's sites, in the structure's order.", "The formation energy is relative to N₂ molecules, H₂ molecules, hcp Cd, graphite and solid Br₂.", "Our list of phases has no other structure of this formula, so none was compared.", "The gap in r²SCAN+rVV10 is typically 20 to 30% too narrow, by our tests."], "values": {"formation_energy_eV_per_atom": -0.136, "energy_above_hull_meV_per_atom": 193, "cohesive_energy_eV_per_atom": 4.9, "band_gap_eV": 2.27, "gap_is_direct": false, "least_direct_gap_eV": 2.69, "density_g_per_cm3": 2.53, "volume_Å3_per_atom": 12.24, "magnetic_order": "none", "dimensions_of_bonding": 2, "is_polar": false, "nearest_neighbours_Å": {"H–C": 1.08, "N–C": 1.34, "C–C": 1.38, "N–Cd": 2.33, "Cd–Br": 2.79}, "neighbours": {"N": "2 C at 1.34 Å (118° apart) and 1 Cd at 2.33 Å", "H1 and H2": "1 C at 1.08 Å", "Cd": "2 N at 2.33 Å (180° apart) and 4 Br at 2.79 Å [CdN₂Br₄ octahedron, angles 87 to 93°]", "C1": "3 C (2 at 1.40 and 1 at 1.48 Å)", "C2": "1 H at 1.08 Å and 2 C at 1.38 and 1.40 Å (C–C–C 120°)", "C3": "1 H at 1.08 Å, 1 N at 1.34 Å and 1 C at 1.38 Å (N–C–C 123°)", "Br": "2 Cd at 2.79 Å (87° apart)"}, "shortest_distances_of_other_pairs_Å": {"Cd–Cd": 3.83}, "lowest_mixture_of_other_formulas": [{"formula": "Cd(NH3)2Br2", "space_group": "C2/m", "share_of_atoms": 0.478, "formation_energy_eV_per_atom": -0.63, "structure_is_by_analogy": true}, {"formula": "C", "share_of_atoms": 0.413}, {"formula": "CH4", "space_group": "I-43m", "share_of_atoms": 0.109, "formation_energy_eV_per_atom": -0.258, "structure_is_from": "the Materials Project"}], "energy_above_that_mixture_meV_per_atom": 193}, "measured": ["Measured at an unlisted temperature: a = 11.787 Å, b = 12.554 Å and c = 3.924 Å (Acta Crystallographica C, 2007; COD 2016176). The relaxed volume is 3.0% smaller. In the measured cell, the relaxed fractional coordinates put every atom but H within 0.06 Å of its measured place, and every H within 0.22 Å. A measured place of H is often rough, above all where it was found with X-rays, which hardly see H and put it too near the atom that it is bonded to.", "Measured: volume 12.62 Å³/atom (293 K, diffraction)."], "structure": {"cell": {"a": 11.742, "b": 12.521, "c": 3.831}, "sites": [["N", "4g", 0.1985, 0, 0], ["H", "8p", 0.084, 0.3275, 0], ["H", "8p", 0.2064, 0.1639, 0], ["Cd", "2a", 0, 0, 0], ["C", "4g", 0.4371, 0, 0], ["C", "8p", 0.1252, 0.4048, 0], ["C", "8p", 0.2429, 0.4085, 0], ["Br", "4j", 0, 0.1617, 0.5]], "relaxed_in": "r²SCAN+rVV10", "before_relaxation": {"source": "a measured one from the Crystallography Open Database", "space_group": "Cmmm", "cell": {"a": 11.787, "b": 12.554, "c": 3.924}, "sites": [["N", "4g", 0.2, 0, 0], ["H", "8p", 0.0879, 0.3432, 0], ["H", "8p", 0.2194, 0.1521, 0], ["Cd", "2a", 0, 0, 0], ["C", "4g", 0.4371, 0, 0], ["C", "8p", 0.1248, 0.4087, 0], ["C", "8p", 0.2413, 0.4121, 0], ["Br", "4j", 0, 0.1575, 0.5]]}}, "notes_on_the_results": {"notes": ["DFT reaches this structure both by itself and after a learned potential has taken the relaxation's first steps. No distortion of lower symmetry was looked for, except any that an order of spins or orbitals brings, so the crystal may be unstable against one.", "Through its 2 N and 4 Br, Cd shares edges with 2 Cd. That count leaves out C.", "The strongest bonds, judged by their lengths, form layers, and the shortest contact between those is H–H at 2.39 Å. Between atoms other than H it is C–Br at 3.89 Å.", "No moments survive from a start with parallel spins.", "The band gap is indirect, from the zone-boundary point k = (0, 1, 0) to the zone-boundary point k = (0, 0, 0.5). The least direct gap lies at the zone-boundary point k = (0, 0, 0.5). Here k is in the reciprocal axes of the conventional cell."]}, "run_times": {"relaxation_and_ground_state": ["The learned potential PET-MAD, first guess at the structure, which DFT may not use (23 atoms): 12 s on 4 vCPUs (Intel Xeon).", "r²SCAN+rVV10 single point, 2 runs (23 atoms, 40 k-points, spin-polarised): 11 to 13 s each on 4 vCPUs (AMD EPYC).", "r²SCAN+rVV10 relaxation, 4 runs (23 atoms): from 10 s (24 k-points, 7 steps) to 13 s (40 k-points, 10 steps) on 16 vCPUs (AMD EPYC), summing to 44 s.", "r²SCAN+rVV10 single point with band energies, 2 runs (23 atoms, 40 k-points): 6 s (bands at 21 k-points) and 7 s (bands at 47 k-points) on 16 vCPUs (AMD EPYC).", "r²SCAN+rVV10 single point with band energies (23 atoms, 40 k-points, bands at 7 k-points): 8 s on 4 vCPUs (AMD EPYC).", "Together these used 18 vCPU-minutes."]}}